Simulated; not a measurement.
{"series": "The size of Fe on a site of Ti in metals", "what_changes": "the host", "about": "These values are gathered from the members' own records, and the series may have further members that aren't given here. A pair of members is compared in the methods that have both. The methods disagree on it if two put it in opposite orders, each by more than any stated margin, and it's otherwise too close to tell if one is within that margin. Signs are counted likewise. A percentage is null where the mean size is within the margin. Agreement between methods doesn't show that they're right.", "quantities": [{"quantity": "the relaxation volume, in Å³", "methods_and_checks": ["Plane-wave PAW DFT, from supercells' stresses, with each method on its own lattice. On about 4×4×4 k-points the main method (PBEsol, or RPBE in Fe, Co and Ni) missed 63 measured volumes of solutes and vacancies in elemental metals by just over 25% of their mean size on average, with every clear sign right, which narrowly fails a mark that was set beforehand. It was worst in iron and for both vacancies that were checked, whose contractions came out about twice the measured ones. No compound was checked. The series' departures from straight lines depend on the k-mesh, and are unsure."], "members": [{"member": "C54 TiSi2", "PBEsol": -8.4, "r²SCAN": -6.5, "RPBE": -8.5}, {"member": "rock-salt TiC", "PBEsol": -3.7, "r²SCAN": -3.3, "RPBE": -3.6}, {"member": "rock-salt TiN", "PBEsol": -0.6, "r²SCAN": -0.2, "RPBE": -0.2}], "agreement": {"margin": 0.7, "all methods": {"on_each_member's_sign": {"agree": 2, "disagree": 0, "too_close_to_tell": 1}, "on_each_pair's_order": {"agree": 3, "disagree": 0}}, "r²SCAN against PBEsol": {"on_each_member's_sign": {"agree": 2, "disagree": 0, "too_close_to_tell": 1}, "on_each_pair's_order": {"agree": 3, "disagree": 0}, "mean_difference": 0.9, "mean_absolute_difference_as_percent_of_the_mean_size": 21.3, "mean_absolute_difference_in_changes_between_members_as_percent_of_their_mean_size": 19.2}, "RPBE against PBEsol": {"on_each_member's_sign": {"agree": 2, "disagree": 0, "too_close_to_tell": 1}, "on_each_pair's_order": {"agree": 3, "disagree": 0}, "mean_difference": 0.133, "mean_absolute_difference_as_percent_of_the_mean_size": 4.7, "mean_absolute_difference_in_changes_between_members_as_percent_of_their_mean_size": 6.4}}}]}